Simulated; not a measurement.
{"formula": "Co", "space_group": "P6_3/mmc", "property": "barrier to an atom's migration", "of": {"atom": "Co", "mechanism": "vacancy", "path": "the easiest"}, "method": {"name": "r²SCAN in a supercell, on paths from nudged elastic bands in the learned potential PET-OMat", "program": "The DFT code, with UPET 0.3.1 and ASE 3.30 for the paths", "known_error": "For vacancies in eight pure metals in our tests, plain r²SCAN missed measured barriers by 0.12 eV on average."}, "notes": ["The barrier is the least energy, above the lowest form of one isolated vacancy, at which the hops that were found join into an endless path. The energy to make the vacancy, its binding to other defects, and zero-point motion are left out.", "The supercell has 48 atoms and repeats every 8.6 Å, with the crystal's lattice held. The vacancy is neutral, since the crystal is a metal.", "For such a defect a potential can be much farther from DFT than for a simple ion in a salt. PET-OMat takes no spins as input, and learned mostly from parallel ones.", "Fixed settings of the search for hops, unless a run says otherwise: BFGS relaxes the defect's forms to 0.015 eV/Å or for 150 steps, whichever comes first. A band starts with 5 to 9 images between its ends, and has springs of 1 eV/Å² and the improved tangent. FIRE moves it to 0.3 eV/Å or for 25 steps, and then, with its top image climbing and looser limits for the others, to 0.04 eV/Å or for 80 steps. A band that passes a resting place is split there. A top image that hasn't settled is then moved on its own, by BFGS. A hop is given up if its ends relax to other places, if over 0.12 eV/Å is left on its top image, or if an atom jumps over 2.2 Å between images. In a larger cell BFGS relaxes each form and saddle to 0.01 eV/Å or for 110 steps, with a saddle kept from moving along its band. Any band still running 120 minutes into the search is stopped, and so is any relaxation at 180 minutes.", "Fixed settings of DFT's correction of a hop: it takes up to 10 quasi-Newton steps, which start from the potential's force constants and move no atom over 0.2 Å. They end once the next is predicted to change the energy by under 0.02 eV, or 0.06 after the last that is allowed, and that change is added. A saddle whose first forces reach 0.15 eV/Å (rms) is also tested by a step off it.", "The remaining notes are on the crystal's structure and ground state.", "A real form can lie above another if it is made at high pressure or temperature. DFT can also misrank two forms, as r²SCAN puts rutile above anatase, and hcp Co above bcc.", "r²SCAN can give a metal moments that are too large, or that the real one lacks, and can choose the wrong order."], "caution": "Some of these results are doubtful; see the notes after them.", "values": {"barrier_eV": 0.67, "path_crosses_the_crystal": "in all three directions", "hops_calculated_in_DFT": [{"between": "two Co sites", "length_Å": 2.46, "saddle_above_the_lowest_form_eV": 0.67}, {"between": "two Co sites", "length_Å": 2.47, "direction": "along a", "saddle_above_the_lowest_form_eV": 0.77}], "neighbours_of_the_moving_atom": {"at_the_limiting_saddle": "8 Co at 2.31 to 2.69 Å", "nearest_other_atom_there": "Co at 2.99 Å", "nearest_Co_there_had_they_not_moved": "2.14 to 2.76 Å", "nearest_Co_when_it_is_on_its_lattice_site": "12 at 2.47 Å"}, "by_the_learned_potential_alone": {"barrier_without_size_correction_eV": 0.99, "energies_along_the_limiting_hop_without_size_correction_eV": [0.0, 0.26, 0.73, 0.99, 0.7, 0.24, 0.0], "limiting_hop_bows_by_Å": 0.0}}, "structure": {"cell": {"a": 2.471, "c": 4.018}, "sites": [["Co", "2c", "1/3", "2/3", 0.25]], "relaxed_in": "r²SCAN", "starting_structure": "a measured one from the Crystallography Open Database"}, "ground_state": {"method": "r²SCAN", "program": "dft", "energy_above_hull_meV_per_atom": 34, "magnetic_order": "ferromagnetic"}, "notes_on_the_results": {"notes": ["The potential's own values come from structures that the learned potential PET-OMat relaxed and DFT didn't. The potential was trained on PBE.", "The barrier isn't corrected for the strain between the defect and its periodic copies, which is often worth 0.1 eV. The potential's correction, from a cell of 288 atoms (15.3 Å), wasn't applied, since the potential is too far from r²SCAN here.", "The supercell's net moment is 81.6 μB with the vacancy at rest, and 82.4 at the saddle, where the moving Co has 2.1. Each was started from one pattern of spins, and other states of the spins or orbitals, which weren't searched, could shift the barrier.", "On the potential's vacancy and saddle, r²SCAN found forces of 0.13 eV/Å (rms). Relaxing them in r²SCAN moved atoms by up to 0.04 Å. That took 1 step for the vacancy and 1 step for the saddle.", "In the supercell the potential has 1.00 eV for the saddle that limits its own easiest path, and on the same structures, with no atom moved, a second potential, MACE-MPA-0, has 1.08 eV.", "The search follows a limited number of forms and hops, and can miss a lower path. Of 3 candidate hops, 2 were followed to a saddle.", "The remaining notes are on the crystal's structure and ground state.", "The crystal lies 34 meV per atom above another structure of this formula, one from the Materials Project in space group Im-3m."]}, "run_times": {"this_property": ["The learned potential PET-OMat, relaxations and nudged elastic bands for a vacancy's hops (47 atoms, at least 2 paths, minima and saddles relaxed again with 287 atoms): 48 s on 16 vCPUs (Intel Xeon).", "The learned potential PET-OMat, finite-difference Hessian to precondition DFT's steps, 3 runs (47 atoms): 20 to 32 s each on 4 vCPUs, summing to 72 s.", "r²SCAN single point, 6 runs (47 atoms, 100 k-points, spin-polarised): 11 to 29 min each on 16 vCPUs (AMD EPYC), summing to 1.9 h.", "Together these used 31 vCPU-hours."]}}